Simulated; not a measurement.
{"formula": "La4RhSe2S", "space_group": "P2/m", "property": "orbital make-up of the electronic states", "method": {"name": "r²SCAN+rVV10, with Löwdin's projections of the states", "program": "our DFT code", "known_error": "In our tests on 61 crystals, our DFT code and VASP agreed within 0.05 eV on a centre and 1 point on a share nine times in ten, but another choice of orbitals often changes a share by 10 to 60% of itself, and typically moves a centre by 0.1 eV, or by 0.3 for an early metal's d and 0.7 for a metal's p."}, "notes": ["Our DFT code projects the states on free atoms' orbitals, made orthogonal by Löwdin's method, and our own script averages over energy, so counts and shares are approximate.", "A shell's centre is the mean energy of the middle 80% of its filled states, over all its element's atoms, and its marks are the means around their 10% and 90% points. Its count includes its share of the bonds, so a formally empty shell has one too.", "Energies are from the Fermi level, and states are counted down to −12 eV, or −17 for La 5d, Se 4p and S 3p. A shell may have gaps between its marks, so its centre is a mean and needn't be a level. Weight in a distant band can pull a mark far out, and the centre too.", "Densities of states are of both spins, and are converged to about 5%, except beside narrow peaks and in dips. Those at the Fermi level are averaged over about 0.1 eV, so beside a steep edge they take in its tail.", "The rest of the states lies in shells that aren't named, such as most elements' outer s, or in no orbital, as between the atoms. Most metals' empty p shells aren't projected on, so their neighbours' counts and shares take in part of that weight.", "The d shell of La is wide enough to take in part of the neighbours' states, so its weight in the filled states and at the Fermi level can be too high.", "The f shell of La is empty in the free atom, so its count is mixed in from other states, and its weight in the filled states and at the Fermi level depends much on the projection.", "These states are calculated without spin–orbit coupling, which would split Se 4p."], "values": {"filled_shells": {"La 5d": {"electrons_per_atom": 2.0, "centre_eV": -2.8, "lower_mark_eV": null, "upper_mark_eV": -0.2}, "La 4f": {"electrons_per_atom": 0.2, "centre_eV": -2.42, "lower_mark_eV": -4.3, "upper_mark_eV": -0.2}, "Rh 4d": {"electrons_per_atom": 8.3, "centre_eV": -2.46, "lower_mark_eV": -3.1, "upper_mark_eV": -2.2}, "Se 4p": {"electrons_per_atom": 4.5, "centre_eV": -4.06, "lower_mark_eV": -4.9, "upper_mark_eV": -3.1}, "S 3p": {"electrons_per_atom": 4.5, "centre_eV": -4.43, "lower_mark_eV": -5.1, "upper_mark_eV": -3.6}}, "states_at_the_fermi_level_per_eV_per_atom": 0.69, "mean_states_per_eV_per_atom_in_ranges_from_the_fermi_level": {"−1.5 to 0 eV": 0.28, "−0.3 to 0 eV": 0.85, "0 to 0.3 eV": 0.61, "0 to 1.5 eV": 0.75}, "shares_at_the_fermi_level_percent": {"La 5d": 73, "La 4f": 7, "Rh 4d": 6, "Se 4p": 2, "S 3p": 1, "the rest": 11}, "states_at_the_fermi_level_per_eV_per_atom_of_its_element": {"La 5d": 1.0, "La 4f": 0.1, "Rh 4d": 0.3, "Se 4p": 0.064, "S 3p": 0.056}}, "structure": {"cell": {"a": 7.428, "b": 4.166, "c": 7.51, "beta": 109.97}, "sites": [["La", "2m", 0.2574, 0, 0.7588], ["La", "2n", 0.2303, 0.5, 0.2243], ["Rh", "1a", 0, 0, 0], ["Se", "1f", 0, 0.5, 0.5], ["Se", "1g", 0.5, 0, 0.5], ["S", "1e", 0.5, 0.5, 0]], "relaxed_in": "r²SCAN+rVV10", "starting_structure": "a calculated one from the Alexandria database"}, "ground_state": {"method": "r²SCAN+rVV10", "program": "our DFT code", "energy_above_hull_meV_per_atom": 45, "magnetic_order": "none"}, "notes_on_the_results": {"notes": ["Part of La 5d lies far down, among the s bands, which pull its lower mark down to −7.5 eV, so that isn't given as a value.", "Within 1.5 eV of the Fermi level the density of states, per eV and atom and averaged over about 0.1 eV, is highest (1.50) at the upper end of that range. Unaveraged, it is under 0.002, as in a gap or a very light band, from about −1.22 to −0.87 eV."]}, "run_times": {"this_property": ["Our DFT code, r²SCAN+rVV10 single point with density of states (8 atoms, 225 k-points, 1,600-point k-mesh for the density of states): 39 s on 16 vCPUs (AMD EPYC)."]}}